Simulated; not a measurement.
{"formula": "AcZn3N3", "space_group": "P6_3/m", "property": "electric field gradients and quadrupole couplings", "method": {"name": "r²SCAN", "program": "dft", "known_error": "In our tests on 74 crystals, 83 quadrupole couplings of various elements lay typically 10% from the measured ones, and within 25% four times in five, though small ones can be far off."}, "notes": ["The gradients are for atoms at rest. Vzz is the tensor's principal value of largest size. A coupling is the size of eQVzz/h, for the isotope's tabulated quadrupole moment Q (Stone, IAEA, INDC(NDS)-0833, 2021).", "We haven't compared a gradient at Ac with measurement, so the known error doesn't cover it.", "The values leave out spin–orbit coupling."], "structure": {"cell": {"a": 8.567, "c": 3.372}, "sites": [["Zn", "6h", 0.2981, 0.011, 0.25], ["Ac", "2c", "1/3", "2/3", 0.25], ["N", "6h", 0.3996, 0.2733, 0.25]], "relaxed_in": "r²SCAN", "starting_structure": "a calculated one from the Alexandria database"}, "values": {"sites": {"Zn": {"Vzz_1e21_V_per_m2": 17.8, "asymmetry": 0.1, "isotope": "67Zn", "quadrupole_coupling_size_MHz": 52.6, "highest_NQR_line_MHz": 15.8}, "Ac": {"Vzz_1e21_V_per_m2": -11.0, "asymmetry": 0.0}, "N": {"Vzz_1e21_V_per_m2": 1.48, "asymmetry": 0.8, "Vzz_axis": "at right angles to c (towards a neighbouring Zn)", "isotope": "14N", "quadrupole_coupling_size_MHz": 0.732, "highest_NQR_line_MHz": 0.695}}}, "ground_state": {"method": "r²SCAN", "program": "dft", "energy_above_hull_meV_per_atom": 0, "magnetic_order": "none"}, "notes_on_the_results": {"notes": ["By Löwdin's projections, N's p orbital along the axis of Vzz holds 1.50 electrons, and the two across it 1.53 each on average. These counts move charge from anions to cations, so they compare only between sites with like neighbours, and to about 0.03 electron. In our tests an imbalance of under 0.2 electron followed the gradient poorly.", "The remaining notes are on the crystal's structure and ground state.", "At its size, the gap in r²SCAN is typically 20 to 40% too narrow, by our tests, and can be under half the real one."]}, "run_times": {"this_property": ["r²SCAN single point with electric field gradients (14 atoms, 275 k-points): 32 s on 4 vCPUs (Intel Xeon).", "r²SCAN single point (14 atoms, 275 k-points): 55 s on 4 vCPUs (Intel Xeon).", "Together these used 5.8 vCPU-minutes."]}}